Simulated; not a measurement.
{"formula": "C12H10N2O7S2Zn2", "space_group": "P-1", "property": "band gap under pressure", "method": {"name": "r²SCAN+rVV10, from cells of slightly less and more volume with the shape and atoms relaxed, at 0 K", "program": "dft", "known_error": "In our tests of r²SCAN on nine mostly stiff crystals without moments, the gap's dE/d ln V was on average 1.0 eV from the measured one and its dE/dP 7 meV per GPa, though a soft crystal's error per GPa can be many times that."}, "notes": ["Its molecules, chains or layers are only weakly bound to one another, so the modulus, and any slope per GPa, is rough.", "The remaining notes are on the crystal's structure and ground state.", "The gap in r²SCAN+rVV10 is typically 20 to 30% too narrow, by our tests."], "caution": "Some of these results are doubtful; see the notes after them.", "structure": {"cell": {"a": 7.886, "b": 9.309, "c": 10.026, "alpha": 82.46, "beta": 82.1, "gamma": 76.29}, "sites": [["N", "2i", 0.1019, 0.0159, 0.2019], ["N", "2i", 0.3464, 0.7691, 0.1546], ["H", "2i", 0.0073, 0.348, 0.9266], ["H", "2i", 0.086, 0.8597, 0.67], ["H", "2i", 0.105, 0.2203, 0.4996], ["H", "2i", 0.157, 0.6447, 0.8389], ["H", "2i", 0.1593, 0.0465, 0.5364], ["H", "2i", 0.2397, 0.2068, 0.766], ["H", "2i", 0.3149, 0.4675, 0.995], ["H", "2i", 0.3611, 0.2695, 0.1883], ["H", "2i", 0.4731, 0.9836, 0.7251], ["H", "2i", 0.4893, 0.564, 0.2221], ["Zn", "2i", 0.1746, 0.8233, 0.3321], ["Zn", "2i", 0.2622, 0.4959, 0.5548], ["C", "2i", 0.0184, 0.8625, 0.7715], ["C", "2i", 0.0318, 0.2548, 0.0038], ["C", "2i", 0.0578, 0.7404, 0.8686], ["C", "2i", 0.1608, 0.1271, 0.9726], ["C", "2i", 0.1908, 0.0097, 0.0766], ["C", "2i", 0.2641, 0.1149, 0.8443], ["C", "2i", 0.3231, 0.8786, 0.0521], ["C", "2i", 0.3922, 0.9914, 0.8218], ["C", "2i", 0.4177, 0.368, 0.9852], ["C", "2i", 0.4247, 0.8701, 0.9248], ["C", "2i", 0.4428, 0.2589, 0.0921], ["C", "2i", 0.4733, 0.649, 0.1369], ["O", "2i", 0.0785, 0.1375, 0.5641], ["O", "2i", 0.0816, 0.4496, 0.6969], ["O", "2i", 0.165, 0.3508, 0.375], ["O", "2i", 0.1747, 0.6037, 0.3865], ["O", "2i", 0.2953, 0.8755, 0.4724], ["O", "2i", 0.3525, 0.6474, 0.6294], ["O", "2i", 0.4497, 0.3188, 0.5748], ["S", "2i", 0.1179, 0.4987, 0.2945], ["S", "2i", 0.4428, 0.763, 0.5435]], "relaxed_in": "r²SCAN+rVV10", "starting_structure": "a measured one from the Crystallography Open Database"}, "values": {"gap_slope_with_pressure_meV_per_GPa": null, "gap_slope_with_log_volume_eV": null, "least_direct_gap_slope_with_log_volume_eV": -1.6, "hydrostatic_bulk_modulus_GPa": 19.6}, "ground_state": {"method": "r²SCAN+rVV10", "program": "dft", "energy_above_hull_meV_per_atom": 222, "band_gap_eV": 2.36, "magnetic_order": "none"}, "notes_on_the_results": {"notes": ["With 2% less and more volume (steps of 0.02 in ln V), and the shape and atoms relaxed, the pressure changes by +0.42 and −0.36 GPa, which is a bulk modulus of 19.6 GPa. Each 1% of volume changes a by 0.39%, b by 0.31% and c by 0.50%, and the angles too.", "The r²SCAN+rVV10 gap changes by −3 meV when squeezed and by −17 meV when stretched. Those make no single slope. The squeezed side alone gives a dE/d ln V of 0.16 eV and the stretched side −0.83, and neither counts as a result.", "The least direct gap changes by +32 meV when squeezed and by −32 meV when stretched, so its dE/d ln V is −1.60 eV and its dE/dP is 81.5 meV per GPa.", "The remaining notes are on the crystal's structure and ground state.", "Its volume ends 5% smaller than in the measured structure from which it began. The calculation leaves out thermal and zero-point expansion."]}, "run_times": {"this_property": ["r²SCAN+rVV10 relaxation in a fixed cell, 11 runs (70 atoms, 60 k-points): from 43 s (2 steps) to 5.0 min (9 steps) on 16 vCPUs (Intel Xeon), summing to 27 min.", "r²SCAN+rVV10 single point with band energies, 3 runs (70 atoms, 18 k-points, bands at 66 k-points): 29 to 76 s each on 16 vCPUs, summing to 2.5 min.", "Together these used 7.8 vCPU-hours."]}}